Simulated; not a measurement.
{"formula": "Ho3ONSe2", "space_group": "C2/m", "property": "relaxed structure and formation energy", "method": {"name": "r²SCAN", "program": "our DFT code", "known_error": "On compounds of trivalent lanthanides with 4f in the core in our tests, it missed measured volumes by 1.5% and five formation enthalpies by 0.1 eV per atom on average. Its competing phases and elements may have used any of our builds. Put on one zero, their energies agreed within 0.13 meV per atom in nine of ten, but about one magnetic run in fifty ended in another state."}, "notes": ["A learned potential took the relaxation's first steps, and DFT finished it. No distortion of lower symmetry was looked for, except any that an order of spins or orbitals brings, so the crystal may be unstable against one.", "The hull is built from a list of measured and predicted phases of these elements, in the same method. Most of those were relaxed by a learned potential and then loosely by DFT, which in a few left the potential's cell as it was.", "A label such as Ho1 counts that element's sites, in the structure's order.", "Our list of phases has no other structure of this formula, so none was compared.", "Ho is calculated as trivalent, with its 4f electrons held in the core, so their moment and levels are left out. Its PAW file is pslibrary's, regenerated with an added f projector that was set by agreement with VASP.", "Holding 4f in the core leaves false steps in formation energy from one lanthanide to the next. In our tests against measurement, and relative to La₂O₃, the sesquioxides in plain r²SCAN are bound too weakly by 0.4 eV for each Pr, 0.25 for Nd and 0.1 for Sm, and too strongly by up to 0.1 for Tb to Er and 0.2 for Tm. Gd's and Lu's, with 4f in the valence, are 0.15 and 0.2 too weak on that scale. The steps are smaller in alloys. The energy above the hull mostly cancels these steps. A frozen 4f shell overstates the lanthanides' contraction. In our r²SCAN tests against measured cells, insulators' volumes were typically 2% too large with Pr or Nd and 1 to 2% too small with Dy to Tm, against 0.5% too large with Y, La or Lu.", "The gap in r²SCAN is usually too narrow, but the 4f levels that are left out, above all Pr's and Tb's, can really lie inside a wide gap, and make the real one narrower still."], "structure": {"cell": {"a": 15.401, "b": 3.865, "c": 9.653, "beta": 98.37}, "sites": [["Ho", "4i", 0.0486, 0, 0.2571], ["Ho", "4i", 0.1932, 0, 0.6754], ["Ho", "4i", 0.3935, 0, 0.0567], ["O", "4i", 0.4619, 0, 0.8631], ["N", "4i", 0.0942, 0, 0.8105], ["Se", "4i", 0.2148, 0, 0.1494], ["Se", "4i", 0.3697, 0, 0.5299]], "relaxed_in": "r²SCAN", "before_relaxation": {"source": "a calculated one, made by putting other elements into a structure from the Materials Project or the Crystallography Open Database and relaxing it with the learned potential PET-OMat", "space_group": "C2/m", "cell": {"a": 15.473, "b": 3.887, "c": 9.676, "beta": 97.88}, "sites": [["Ho", "4i", 0.0475, 0, 0.258], ["Ho", "4i", 0.1943, 0, 0.6751], ["Ho", "4i", 0.3933, 0, 0.0571], ["O", "4i", 0.4624, 0, 0.8622], ["N", "4i", 0.0948, 0, 0.8107], ["Se", "4i", 0.2146, 0, 0.1497], ["Se", "4i", 0.3701, 0, 0.5291]]}}, "values": {"formation_energy_eV_per_atom": -2.615, "energy_above_hull_meV_per_atom": 2, "band_gap_eV": 2.51, "gap_is_direct": false, "least_direct_gap_eV": 2.53, "density_g_per_cm3": 7.98, "volume_Å3_per_atom": 20.3, "magnetic_order_without_4f_moments": "none", "dimensions_of_bonding": 3, "is_polar": false, "nearest_neighbours_Å": {"Ho–N": 2.15, "Ho–O": 2.25, "Ho–Se": 2.81}, "neighbours": {"Ho1": "1 N at 2.20 Å, 2 O at 2.25 Å and 3 Se (1 at 2.90 and 2 at 2.97 Å)", "Ho2": "1 N at 2.15 Å and 5 Se (2 at 2.81, 2 at 2.84 and 1 at 3.24 Å) [HoNSe₅ octahedron, uneven bonds, angles 83 to 103°]", "Ho3": "2 O at 2.25 and 2.28 Å, 2 N at 2.31 Å and 3 Se (1 at 3.02 and 2 at 3.08 Å)", "O": "4 Ho (3 at 2.25 and 1 at 2.28 Å)", "N": "4 Ho (1 at 2.15, 1 at 2.20 and 2 at 2.31 Å)", "Se1": "6 Ho at 2.81 to 3.08 Å", "Se2": "5 Ho (2 at 2.84, 2 at 2.97 and 1 at 3.24 Å)"}, "shortest_distances_of_other_pairs_Å": {"Ho–Ho": 3.44}, "lowest_mixture_of_other_formulas": [{"formula": "Ho4N2Se3", "space_group": "C2/m", "share_of_atoms": 0.643, "formation_energy_eV_per_atom": -2.141, "structure_is_by_analogy": true}, {"formula": "Ho2O2Se", "space_group": "P-3m1", "share_of_atoms": 0.357, "formation_energy_eV_per_atom": -3.475, "structure_is_from": "the Materials Project"}], "energy_above_that_mixture_meV_per_atom": 2}, "notes_on_the_results": {"notes": ["Through its 2 O, 1 N and 3 Se, Ho1 shares edges with 9 Ho, and corners with 4 Ho (Ho–N/Se–Ho 126 to 176°). Through its 1 N and 5 Se, Ho2 shares edges with 10 Ho, and corners with 5 Ho (Ho–N/Se–Ho 126 to 175°). Through its 2 O, 2 N and 3 Se, Ho3 shares edges with 12 Ho, and corners with 3 Ho.", "The formation energy is relative to hcp Ho (taken without spin, though weak 5d moments would lower that metal by about 20 meV per atom in r²SCAN with 4f frozen), O₂ molecules, N₂ molecules and trigonal Se.", "The relaxed crystal is itself among the listed phases, one built by analogy with a form of Gd₃ONSe₂.", "No moments survive from a start with parallel spins.", "The band gap is indirect, from the zone-boundary point k = (0, 0, 0.5) to the zone-boundary point k = (1, 0, 0). The least direct gap lies at the zone-boundary point k = (1, 0, 0). Here k is in the reciprocal axes of the conventional cell."]}, "run_times": {"relaxation_and_ground_state": ["The learned potential PET-OMat, first guess at the structure, which DFT may not use (14 atoms): 11 s on 4 vCPUs (AMD EPYC).", "Our DFT code, r²SCAN single point, 2 runs (14 atoms): 7 s (36 k-points, spin-polarised) and 9 s (144 k-points) on 16 vCPUs (Intel Xeon).", "Our DFT code, r²SCAN relaxation (14 atoms, 36 k-points, 6 steps): 14 s on 4 vCPUs (AMD EPYC 9R45).", "Our DFT code, r²SCAN single point with band energies, 2 runs (14 atoms, 36 k-points): 22 s (bands at 31 k-points) and 24 s (bands at 99 k-points) on 4 vCPUs.", "Together these used 9.0 vCPU-minutes."]}}